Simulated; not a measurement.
{"formula": "Li2SrNpF8", "space_group": "C2", "property": "magnetic ground state among collinear orders", "method": {"name": "r²SCAN", "program": "dft", "known_error": "On compounds of Ce, Yb and the actinides in our tests, it told rightly whether a magnet has a net moment or is an antiferromagnet in 29 of 41, and gave moments to 30 of 43 that have no magnetic order."}, "notes": ["The moments are spins alone, and a site's is that within a sphere whose radius is about 0.4 of its atom's shortest bond.", "The values with spin–orbit coupling rest on a further run, with no atom moved and the spins started along c. All the others leave it out. A small change in an actinide's spin doesn't show that the coupling matters little.", "A partly filled 5f shell has several states in r²SCAN, and a calculation can end in one that is up to 0.1 eV per atom above the lowest, with another gap and another ranking of the magnetic orders.", "The moments on neptunium are the spins alone, without the orbital moment, which opposes the spin and is usually as large or larger. The real moments on neptunium, and their order, may be quite different, or they may vanish.", "r²SCAN puts the filled 5f levels of neptunium too high and the empty ones too low, so the real gap may be much wider than r²SCAN's, as it was by 1.5 to 2 eV in our tests of three dioxides.", "With spin–orbit coupling a gap in r²SCAN is usually too narrow, so it needn't be nearer the real one than the gap without."], "caution": "Some of these results are doubtful; see the notes after them.", "structure": {"cell": {"a": 7.388, "b": 11.366, "c": 5.216, "beta": 134.09}, "sites": [["Li", "2a", 0, 0, 0], ["Li", "2b", 0, 0.2355, 0.5], ["Sr", "2a", 0, 0.4928, 0], ["Np", "2b", 0, 0.7462, 0.5], ["F", "4c", 0.1363, 0.904, 0.8651], ["F", "4c", 0.1646, 0.3129, 0.3865], ["F", "4c", 0.2258, 0.5824, 0.5811], ["F", "4c", 0.2241, 0.6684, 0.0513]], "relaxed_in": "r²SCAN", "starting_structure": "a calculated one from the Alexandria database"}, "values": {"magnetic_order": "ferromagnetic", "kind_of_order_is_decided_in_this_method": false, "net_moment_μB_per_formula_unit": 3.0, "magnetisation_T": 0.22, "site_moments_μB": {"Np": 2.62}, "with_spin_orbit": {"sizes_of_spin_moments_μB": {"Np": 2.49}, "net_spin_moment_μB_per_formula_unit": 2.87}, "without_it_on_the_same_k_points": {"sizes_of_spin_moments_μB": {"Np": 2.62}, "net_spin_moment_μB_per_formula_unit": 3.0}, "list_of_orders": [{"order": "spins opposed in all of the Np–Np pairs at 5.22 Å, all at 5.31 Å and all at 6.78 Å", "energy_meV_per_magnetic_atom": -0.5}, {"order": "spins opposed in none of the Np–Np pairs at 5.22 Å, all at 5.31 Å and half at 6.78 Å", "energy_meV_per_magnetic_atom": -0.4}, {"order": "spins opposed in all of the Np–Np pairs at 5.22 Å, all at 5.31 Å and none at 6.78 Å", "energy_meV_per_magnetic_atom": -0.4}, {"order": "spins opposed in none of the Np–Np pairs at 5.22 Å, none at 5.31 Å and all at 6.78 Å", "energy_meV_per_magnetic_atom": -0.3}, {"order": "parallel spins", "energy_meV_per_magnetic_atom": 0}]}, "ground_state": {"method": "r²SCAN", "program": "dft", "energy_above_hull_meV_per_atom": 8}, "notes_on_the_results": {"notes": ["By their coarse meshes of k-points, the list's energies can be several meV off.", "The lowest orders that were compared lie within 1 meV per magnetic atom of each other, so in this method the crystal would order only below about 10 K, if at all, unless other pairs of spins couple more strongly.", "The magnetic order is undecided, since the lowest states are too close to rank with confidence. One of them has opposed spins and no net moment, and the values are for another.", "This is the lowest state found from seven collinear starts. The list's distances and energies, per Np, are from rougher runs with fewer k-points, on the structure relaxed from parallel spins. With the full k-points, and relaxed only where that promised a gain, the best other state lies 0.1 meV per Np higher. The list leaves out further states, from −0.2 up."]}}